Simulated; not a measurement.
{"formula": "Ti3Ir", "space_group": "Pm-3n", "property": "sound speeds, the Debye temperature, and rough estimates of the thermal conductivity", "method": {"name": "Christoffel's equation for sound, starting from the crystal as relaxed in BLYP", "program": "dft", "in_general": "The elastic constants, from strained cells in the ground state's own method, give the speeds and the Debye temperature. Cahill's model gives the conductivity of a glass, and Slack's formula a rough one for the crystal, with no scattering calculated and the anharmonicity guessed from Poisson's ratio. In our test on 51 measured crystals, with r²SCAN's elastic constants, Slack's was typically off by a factor of 2.6, either way. The ground state's own program gives the stresses. Our own scripts fit the elastic constants to them, and apply the published formulas."}, "structure": {"cell": {"a": 5.071}, "sites": [["Ti", "6c", 0.25, 0, 0.5], ["Ir", "2a", 0, 0, 0]], "relaxed_in": "BLYP", "starting_structure": "a measured one from the Crystallography Open Database"}, "values": {"longitudinal_sound_speed_of_a_polycrystal_in_km/s": null, "shear_sound_speed_of_a_polycrystal_in_km/s": null, "Debye_mean_of_the_sound_speeds_in_km/s": null, "highest_sound_speed_in_any_direction_in_km/s": null, "lowest_sound_speed_in_any_direction_in_km/s": null, "acoustic_impedance_of_a_polycrystal_in_MRayl": null, "Debye_temperature_from_the_elastic_constants_in_K": null, "least_lattice_thermal_conductivity_at_300_K_by_Cahill's_model_in_W/(m_K)": null, "lattice_thermal_conductivity_at_300_K_by_Slack's_formula_in_W/(m_K)": null}, "notes_on_the_results": {"notes": ["Sound, from the elastic constants by the DFT code's BLYP: not settled. Two cells with opposite strains lie on average 1.68 meV per atom lower than they would if their stress were linear in the strain, so the stresses give no reliable elastic constants. That happens where a strain of that size tips the atoms towards another arrangement."]}, "run_times": {"this_calculation": ["BLYP relaxation in a fixed cell for the elastic constants, 3 runs (8 atoms, 14×14×14 k-mesh): from 6 s (1 step) to 67 s (8 steps) on 16 vCPUs (AMD EPYC), summing to 1.9 min.", "BLYP single point for the elastic constants (8 atoms, 14×14×14 k-mesh): 9 s on 4 vCPUs (AMD EPYC).", "Together these used 31 vCPU-minutes."]}}